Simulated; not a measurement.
{"formula": "Na2LiVBr6", "space_group": "R3", "property": "refractive index and optical absorption", "method": {"name": "r²SCAN+U+rVV10 by independent particles, moved to HSE06's gap, without excitons, local fields, phonons or spin–orbit coupling", "program": "dft", "known_error": "We have no test on magnets, and in our tests on 54 other crystals with direct gaps over 1.2 eV, it missed the refractive index measured below the gap by 3% on average."}, "notes": ["In a magnet one shift for all transitions is crude, and those within an ion's own shell, which colour many such crystals, are missing.", "The onsets share the error of HSE06's gap. In our tests on 44 magnetic insulators of 3d metals, HSE06 missed the measured gap, mostly an edge of absorption, by 0.7 eV on average, and was usually too wide.", "Coordinates of k are in the reciprocal axes of the conventional cell.", "The remaining notes are on the crystal's structure and ground state.", "In our tests on five chlorides and bromides, the gap in r²SCAN with a U was up to 1.5 eV too narrow.", "r²SCAN+U+rVV10 can choose the wrong magnetic order, or give one to a crystal that really has none."], "caution": "The crystal's structure or ground state is in some doubt; see the notes after the results.", "values": {"refractive_index_at_long_wavelengths": 1.9, "electronic_permittivity": 3.6, "refractive_index_at_589_nm": 1.99, "refractive_index_at_589_nm_by_polarisation": {"across c": 1.98, "along c": 2.01}, "birefringence_at_long_wavelengths": 0.01, "birefringence_at_589_nm": 0.026, "abbe_number": null, "onset_of_direct_absorption_at_1_per_μm_eV": 2.62, "onset_above_band_gap_eV": 0.0, "onset_of_direct_absorption_at_10_per_μm_eV": 4.3, "direct_absorption_at_589_nm_per_μm": 0, "efficiency_of_an_ideal_solar_cell_0.5_μm_thick_by_direct_absorption_percent": 10.1}, "structure": {"cell": {"a": 7.023, "c": 18.125}, "sites": [["Na", "3a", 0, 0, 0], ["Na", "3a", 0, 0, 0.491], ["Li", "3a", 0, 0, 0.2061], ["V", "3a", 0, 0, 0.6954], ["Br", "9b", 0.0118, 0.3925, 0.4406], ["Br", "9b", 0.058, 0.705, 0.278]], "relaxed_in": "r²SCAN+U+rVV10 (U = 1 eV on V)", "starting_structure": "a calculated one from the Alexandria database"}, "ground_state": {"method": "r²SCAN+U+rVV10", "program": "dft", "energy_above_hull_meV_per_atom": 41, "magnetic_order": "ferromagnetic"}, "notes_on_the_results": {"notes": ["Every transition is moved up by 1.12 eV, which makes the least direct gap 2.62 eV, as in HSE06. That is also its band gap.", "The transition across r²SCAN+U+rVV10's least direct gap, at the zone-boundary point k = (0.5, 0, 0.5), is forbidden or nearly so: its Kane energy 2|p|²/m is under 0.01 eV. The first transition at that point whose mean Kane energy is 1 eV or more lies 3.02 eV higher.", "The polarisations' onsets lie close together: their spread, from where one reaches 1 per μm to where all do, is 0.01 eV.", "Up to 10 eV, the mean ε₂, smoothed by 0.1 eV, has 5 peaks, of which the lowest in energy and the most prominent are 0.98 at 3.2 eV, 2.7 at 4.6 eV, 2.7 at 5.5 eV and 2.9 at 6.2 eV.", "The mean index rises by 0.1472 from 656 to 486 nm, for an Abbe number of 6.7, which doesn't count, since the crystal absorbs at or near those wavelengths.", "Sunlight (AM1.5G) offers 4.8 mA/cm² above the band gap of 2.62 eV, of which a film 500 nm thick on a mirror, with no reflection at its front, absorbs 4.7. With only the radiative loss of a perfect absorber with that gap, a film's efficiency would be 10.1%.", "The remaining notes are on the crystal's structure and ground state.", "Started from a learned potential's guess instead, DFT relaxes the crystal into another form, with space group R3 and 27.30 Å³ per atom, which is 11 meV per atom lower, and which the energy above the hull doesn't count.", "The spins lie 7.0 Å or more apart and hardly couple, so they would be paramagnetic at all but the lowest temperatures."]}, "run_times": {"this_property": ["HSE06 single point with band energies (10 atoms, 3×3×3 k-mesh, bands at 4 k-points, spin-polarised): 36 s on 16 vCPUs (Intel Xeon).", "r²SCAN+U+rVV10 single point with independent-particle optics (10 atoms, 256 k-points, 92 bands, k·p interpolation between the k-points, spin-polarised): 25 s on 16 vCPUs (AMD EPYC).", "r²SCAN+U+rVV10 single point with independent-particle optics (10 atoms, 256 k-points, 1 k-point for the optics, 24 empty bands, spin-polarised): 45 s on 16 vCPUs (Intel Xeon).", "Together these used 28 vCPU-minutes."]}}